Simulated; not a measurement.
{"formula": "EuY3(PO4)4", "space_group": "Cm", "property": "altermagnetism and spin splitting", "method": {"name": "r²SCAN", "program": "dft", "known_error": "Its classing of a given order agreed with a second analysis for all 137 antiferromagnets in our tests, so it is as sure as the calculated order and structure."}, "notes": ["These values belong to the calculated collinear order, which may well not be the real one, and another order would have others.", "In the calculated order, spins are opposed in half of the Eu–Eu pairs at 5.76 Å and in all at 6.94 Å. The real crystal's pattern can be another.", "The remaining notes are on the crystal's structure and ground state.", "r²SCAN puts Eu's filled 4f levels too high, which narrows the gap of a compound of divalent Eu or closes it, and its volume can be 5% too small. It also binds trivalent Eu too weakly, by about 0.6 eV for each Eu atom beyond its usual error, in our test against measurement.", "Beside the open 4f shell of trivalent Ce, Eu or Yb, the gap in r²SCAN usually opens at the 4f levels, and was 4 to 8 times too narrow in our tests on five oxides.", "r²SCAN can choose the wrong magnetic order, or give one to a crystal that really has none."], "caution": "The crystal's structure or ground state is in some doubt; see the notes after the results.", "structure": {"cell": {"a": 9.204, "b": 6.937, "c": 9.204, "beta": 97.84}, "sites": [["Eu", "2a", 0, 0, -0.0009], ["Y", "2a", 0.1255, 0, 0.6238], ["Y", "2a", 0.5004, 0, 0.4996], ["Y", "2a", 0.6256, 0, 0.1256], ["P", "2a", 0.2522, 0, 0.2511], ["P", "2a", 0.3767, 0, 0.8728], ["P", "2a", 0.7485, 0, 0.748], ["P", "2a", 0.8743, 0, 0.3765], ["O", "2a", 0.2104, 0, 0.8792], ["O", "2a", 0.2441, 0, 0.4174], ["O", "2a", 0.3842, 0, 0.7066], ["O", "2a", 0.4187, 0, 0.2434], ["O", "2a", 0.708, 0, 0.384], ["O", "2a", 0.7399, 0, 0.9142], ["O", "2a", 0.8809, 0, 0.2101], ["O", "2a", 0.9146, 0, 0.7391], ["O", "4b", 0.1694, 0.3256, 0.6689], ["O", "4b", 0.1739, 0.1751, 0.1727], ["O", "4b", 0.4559, 0.1726, 0.9536], ["O", "4b", 0.4545, 0.3261, 0.4552]], "relaxed_in": "r²SCAN", "starting_structure": "a guess, made by putting other elements into another crystal's structure, and relaxing or resizing it with learned potentials"}, "values": {"is_altermagnet": false, "largest_spin_moment_within_a_sphere_μB": 5.92}, "ground_state": {"method": "r²SCAN", "program": "dft", "energy_above_hull_meV_per_atom": 3, "magnetic_order": "antiferromagnetic"}, "notes_on_the_results": {"notes": ["It isn't an altermagnet, since a translation takes one spin's atoms to the other's, which makes the two spins' bands the same at every k-point. None of the orders that were searched is one.", "The remaining notes are on the crystal's structure and ground state.", "Its Eu has a moment of about 6 μB, which marks it as trivalent, or nearly so. The real trivalent ion has no moment in its ground state, since its orbital moment, which is left out here, cancels its spin. r²SCAN also puts its one empty majority-spin 4f level at or just above the Fermi level, which closes any real gap or makes it far too narrow.", "In its magnetic order, a distortion shifts atoms by up to 0.02 Å, which is averaged out in the structure that is given."]}}